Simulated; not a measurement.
{"material": "amorphous Sn₆₆Ga₂₃Zr₁₁ oxide", "family": "amorphous oxide semiconductors", "design": {"base": "Sn", "second": "Ga", "second_percent": 23, "third": "Zr", "third_percent": 11, "fourth": null, "fourth_percent": 0}, "nominal_atomic_percent": {"Ga": 7.97, "O": 65.34, "Sn": 22.88, "Zr": 3.81}, "method": "One cell of this glass, which learned potentials quenched from the melt and DFT then relaxed. One cell's values scatter about the glass's. Springs kept the hot anions from pairing. So fast a quench leaves more disorder than a real glass has, and the composition may really crystallise or unmix. VASP then calculated the cells in r²SCAN+rVV10 at one k-point, without spin. A cell counts as relaxed if no force is over 0.15 eV/Å. A learned potential proposes how the ions follow a strain or a field, and directions in which it slides are pinned. That can leave one cell's modulus a fifth too high. The moduli are Voigt's averages, an upper bound. Neighbours are counted within 1.32 times the cation's usual distance to its three nearest anions, and their means are over the cations. The mean bond length averages each kind of bond's median. The formation energy is from the elements' crystals and molecules, whose runs had their own cutoff and k-meshes, with no correction. The electrons' responses are plain r²SCAN's. ε∞ is from our DFT code, by perturbation theory on a 3×3×3 mesh, with the cells as VASP had relaxed them. The ions' part of κ is VASP's, with Born charges from a finite field at one k-point. The spectrum is VASP's, of independent electrons on a 3×3×3 mesh, with the empty bands raised by HSE06's shift. Tauc's line is fitted where α is 30,000 to 200,000 per cm, and no gap is given where it ends well below the cells' lowest transitions. The index is at 633 nm, from our DFT code's ε∞, with that spectrum's dispersion.", "check_against_measurements": {"summary": "Against measurements on dense films and bulk glasses of oxides and oxynitrides, this method's mean error, and its root-mean-square error in a change, were: density 1% low and 5% (45 cases); Young's modulus 18% low and 21% (29 cases); index 1% high and 3% (34 cases); dielectric constant κ 3% low and 37% (76 cases); Tauc gap 13% low and 23% (31 cases, and 1 with no value). Over amorphous materials of all sorts, they were 1% high and 2% for 50 bond lengths, and 1% high and 13% for 53 coordination numbers. No formation energy or thermal conductivity was compared. Those cases had ε∞ from VASP's finite field at one k-point, so the index and κ with our DFT code's ε∞ haven't been compared with measurements.", "properties": {"density": {"bar": "met", "least_change_taken_as_resolved": "12%"}, "Young's modulus": {"bar": "missed, with an error in a change of 21% (23% among films), against a bar of 11% and 64% for predicting no change", "least_change_taken_as_resolved": "26%"}, "refractive index": {"bar": "missed, with an error in a change of 4.1% among films, against a bar of 3.5% and 19% for predicting no change", "least_change_taken_as_resolved": "7%"}, "dielectric constant κ": {"bar": "missed, with an error in a change of 37% (45% among films), against a bar of 15% and 90% for predicting no change", "least_change_taken_as_resolved": "57%"}, "mean bond length": {"bar": "missed, with an error in a change of 2.7% among films, against a bar of 2% and 22% for predicting no change", "least_change_taken_as_resolved": "4%"}, "mean coordination number": {"bar": "missed, with an error in a change of 13% (15% among films), against a bar of 10% and 69% for predicting no change", "least_change_taken_as_resolved": "17%"}}}, "atoms_in_the_cell": {"Ga": 8, "O": 66, "Sn": 23, "Zr": 4}, "density_g_per_cm3": 6.132, "youngs_modulus_gpa": 122.672, "mean_coordination": 5.686, "mean_bond_length_angstrom": 2.039, "formation_energy_ev_per_atom": -2.008, "static_dielectric_constant": 14.621, "refractive_index": 2.085, "bulk_modulus_gpa": 109.201, "shear_modulus_gpa": 46.722, "electronic_dielectric_constant": 4.17, "hse06_gap_between_levels_at_gamma_ev": 2.764, "failures": [], "structure_from_the_learned_potential": {"cubic_cell_side_angstrom": 10.857, "positions_angstrom": {"Ga": [[2.074, 5.375, 8.768], [10.351, 0.54, 5.117], [10.458, 9.937, 8.049], [7.627, 7.944, 8.392], [8.106, 4.938, 7.043], [2.272, 5.942, 4.476], [6.211, 2.291, 5.97], [0.586, 3.451, 4.263]], "O": [[7.623, 0.729, 1.982], [3.532, 4.533, 4.651], [10.6, 6.122, 1.552], [1.761, 4.227, 7.305], [0.017, 2.274, 5.719], [10.654, 7.972, 5.555], [9.799, 2.057, 9.058], [10.813, 2.86, 0.944], [7.551, 5.843, 2.447], [5.357, 7.34, 4.959], [3.489, 9.641, 5.352], [0.558, 5.072, 9.91], [9.087, 9.96, 4.453], [6.253, 10.049, 4.087], [10.138, 1.075, 3.283], [7.385, 1.4, 4.706], [2.705, 7.058, 6.014], [4.767, 1.908, 4.734], [4.917, 2.49, 2.011], [8.879, 6.515, 7.856], [1.538, 2.313, 9.239], [4.648, 5.172, 2.079], [6.419, 0.696, 6.967], [4.284, 0.673, 9.231], [1.135, 10.57, 4.871], [1.998, 7.579, 3.623], [3.553, 8.879, 10.614], [2.718, 3.539, 0.83], [5.168, 3.041, 7.381], [4.118, 8.889, 7.894], [2.442, 0.972, 0.455], [0.778, 7.966, 10.457], [2.656, 1.77, 6.522], [6.517, 9.02, 9.684], [8.052, 3.393, 0.472], [1.576, 9.674, 1.829], [3.217, 6.759, 9.319], [2.336, 6.33, 1.096], [9.711, 0.49, 0.76], [10.12, 8.378, 2.398], [0.723, 5.14, 5.113], [4.26, 5.356, 7.155], [7.882, 8.985, 1.552], [8.555, 6.719, 10.493], [0.788, 6.694, 7.996], [8.663, 5.943, 5.395], [6.24, 6.63, 7.978], [2.09, 2.295, 3.728], [7.117, 3.96, 5.725], [5.646, 3.142, 10.288], [9.901, 4.346, 7.206], [7.374, 4.074, 8.515], [7.205, 3.294, 2.824], [1.588, 4.614, 2.923], [9.747, 3.726, 3.448], [9.344, 8.726, 8.856], [1.318, 9.281, 7.438], [4.417, 8.312, 2.013], [5.71, 5.821, 10.678], [7.196, 0.653, 9.62], [9.511, 0.051, 6.773], [3.49, 4.153, 9.262], [0.715, 10.469, 9.44], [5.315, 0.011, 1.133], [3.889, 10.828, 3.157], [6.921, 9.043, 7.005]], "Sn": [[4.15, 6.863, 0.546], [8.773, 7.088, 1.541], [9.344, 10.215, 2.486], [3.485, 3.585, 6.458], [10.476, 6.213, 6.367], [7.877, 2.496, 9.574], [7.011, 10.282, 0.335], [3.379, 10.227, 1.249], [2.907, 0.768, 4.823], [6.18, 4.166, 1.212], [5.893, 1.053, 3.145], [7.601, 10.416, 5.703], [10.25, 6.865, 9.474], [3.406, 3.613, 2.768], [1.617, 8.696, 5.485], [2.256, 8.633, 9.096], [1.013, 4.622, 0.956], [4.682, 8.843, 3.907], [1.095, 7.781, 1.742], [8.028, 4.666, 4.046], [0.306, 2.852, 7.672], [4.637, 7.274, 6.79], [0.481, 1.197, 10.593]], "Zr": [[9.103, 2.363, 2.028], [5.406, 4.799, 8.795], [5.54, 10.35, 8.361], [3.572, 2.334, 10.149]]}}, "structure_relaxed_by_dft": {"cubic_cell_side_angstrom": 10.844, "positions_angstrom": {"Ga": [[2.066, 5.371, 8.754], [10.335, 0.538, 5.112], [10.444, 9.938, 8.047], [7.617, 7.939, 8.388], [8.094, 4.939, 7.032], [2.281, 5.934, 4.47], [6.202, 2.288, 5.972], [0.581, 3.449, 4.254]], "O": [[7.612, 0.73, 1.981], [3.537, 4.515, 4.644], [10.586, 6.112, 1.559], [1.753, 4.218, 7.294], [0.019, 2.271, 5.714], [10.646, 7.956, 5.515], [9.774, 2.052, 9.048], [10.8, 2.856, 0.944], [7.535, 5.854, 2.457], [5.342, 7.316, 4.936], [3.497, 9.633, 5.351], [0.542, 5.061, 9.895], [9.067, 9.938, 4.446], [6.239, 10.029, 4.084], [10.133, 1.08, 3.28], [7.385, 1.4, 4.702], [2.701, 7.049, 6.019], [4.762, 1.896, 4.726], [4.91, 2.474, 1.999], [8.867, 6.515, 7.851], [1.53, 2.307, 9.225], [4.648, 5.16, 2.085], [6.402, 0.688, 6.964], [4.269, 0.669, 9.219], [1.136, 10.554, 4.852], [2.035, 7.585, 3.611], [3.547, 8.875, 10.596], [2.72, 3.541, 0.825], [5.156, 3.03, 7.383], [4.108, 8.879, 7.888], [2.439, 0.981, 0.459], [0.779, 7.951, 10.45], [2.647, 1.763, 6.512], [6.509, 8.998, 9.685], [8.049, 3.397, 0.462], [1.584, 9.667, 1.817], [3.219, 6.75, 9.314], [2.342, 6.324, 1.098], [9.695, 0.489, 0.759], [10.124, 8.377, 2.404], [0.723, 5.139, 5.11], [4.262, 5.351, 7.136], [7.873, 8.967, 1.561], [8.542, 6.703, 10.501], [0.786, 6.703, 7.991], [8.651, 5.945, 5.384], [6.227, 6.624, 7.976], [2.083, 2.282, 3.71], [7.089, 3.962, 5.714], [5.646, 3.127, 10.271], [9.89, 4.344, 7.209], [7.358, 4.07, 8.5], [7.193, 3.29, 2.816], [1.586, 4.613, 2.921], [9.718, 3.723, 3.453], [9.329, 8.728, 8.867], [1.311, 9.279, 7.417], [4.457, 8.294, 1.991], [5.703, 5.805, 10.667], [7.196, 0.641, 9.607], [9.487, 0.059, 6.77], [3.485, 4.148, 9.243], [0.722, 10.447, 9.446], [5.314, 0.018, 1.114], [3.884, 10.812, 3.145], [6.902, 9.019, 6.989]], "Sn": [[4.149, 6.857, 0.537], [8.77, 7.083, 1.559], [9.339, 10.209, 2.485], [3.476, 3.58, 6.457], [10.463, 6.212, 6.359], [7.856, 2.492, 9.555], [7.012, 10.268, 0.34], [3.385, 10.229, 1.234], [2.903, 0.765, 4.812], [6.165, 4.147, 1.204], [5.893, 1.052, 3.144], [7.582, 10.397, 5.693], [10.23, 6.858, 9.471], [3.403, 3.605, 2.763], [1.621, 8.687, 5.472], [2.25, 8.621, 9.078], [1.012, 4.618, 0.954], [4.667, 8.825, 3.891], [1.102, 7.776, 1.741], [7.999, 4.668, 4.044], [0.299, 2.843, 7.665], [4.639, 7.271, 6.777], [0.485, 1.192, 10.588]], "Zr": [[9.09, 2.367, 2.026], [5.4, 4.805, 8.778], [5.528, 10.333, 8.361], [3.574, 2.331, 10.138]]}}, "run_times": ["r²SCAN response to a field in our DFT code, 4 runs (101 atoms): 28 to 33 s each on one H100."]}